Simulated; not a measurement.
{"formula": "Sc4Ru2Zn", "space_group": "R-3m", "property": "Bader charges", "method": {"name": "r²SCAN, with Bader's analysis of the density", "program": "our DFT code", "known_error": "In our tests on over 100 crystals, our DFT code's and VASP's mean charges of an element differed by 0.01 e in the median, and by about 0.3 e at most, in perchlorates, where our DFT code's match a calculation with all the electrons."}, "notes": ["Sites are numbered by element in the order of the structure's list, and are given only where an element's atoms differ by 0.05 e or more.", "A Bader charge is not an oxidation state: in a salt it's usually smaller, and in an alloy it also counts how the atoms share the space.", "Our own script averages the atoms' charges, and gives any maximum of the density on a bond between two like atoms of a non-metal or metalloid to those atoms.", "Electrons between the atoms, as in an electride, count as an atom's unless the density has a maximum there."], "values": {"mean_charges_e": {"Sc": 1.41, "Ru": -2.41, "Zn": -0.8}, "charges_of_unlike_sites_e": {"Sc1": 1.38, "Sc2": 1.43}, "mean_basin_volumes_Å3": {"Sc": 12.1, "Ru": 32.0, "Zn": 18.9}}, "structure": {"cell": {"a": 4.576, "c": 21.715}, "sites": [["Sc", "6c", 0, 0, 0.1303], ["Sc", "6c", 0, 0, 0.3821], ["Ru", "6c", 0, 0, 0.2546], ["Zn", "3a", 0, 0, 0]], "relaxed_in": "r²SCAN", "starting_structure": "a calculated one from the Alexandria database"}, "ground_state": {"method": "r²SCAN", "program": "our DFT code", "energy_above_hull_meV_per_atom": 108, "magnetic_order": "none"}, "run_times": {"this_property": ["Our DFT code, r²SCAN single point with Bader charges (7 atoms, 864 k-points): 21 s on 4 vCPUs (Intel Xeon)."]}}